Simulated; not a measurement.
{"formula": "Ba2FeInO5", "space_group": "Imma", "property": "spontaneous polarisation and its reversal", "method": {"name": "the symmetry of the structure as r²SCAN+U (U = 2.5 eV on Fe) relaxed it, within 0.03 Å", "program": "dft", "known_error": "A shallow polar well can be lost in this method, as that of SbSI, a real ferroelectric, was in our tests."}, "notes": ["The remaining notes are on the crystal's structure and ground state.", "In our tests on oxides, the gap in r²SCAN with a U missed measured ones by 0.5 eV on average, and was about as often too wide as too narrow.", "r²SCAN+U can choose the wrong magnetic order, or give one to a crystal that really has none."], "structure": {"cell": {"a": 5.956, "b": 15.681, "c": 6.125}, "sites": [["Ba", "8h", 0, 0.1183, 0.5043], ["Fe", "4e", 0, 0.25, 0.0613], ["In", "4a", 0, 0, 0], ["O", "4c", 0.25, 0.25, 0.25], ["O", "8g", 0.25, 0.0124, 0.25], ["O", "8h", 0, 0.1436, 0.9293]], "relaxed_in": "r²SCAN+U (U = 2.5 eV on Fe)", "starting_structure": "a guess, made by putting other elements into another crystal's structure, and relaxing or resizing it with learned potentials"}, "values": {"spontaneous_polarisation_μC_per_cm2": 0}, "ground_state": {"method": "r²SCAN+U", "program": "dft", "energy_above_hull_meV_per_atom": 0, "magnetic_order": "antiferromagnetic"}, "notes_on_the_results": {"notes": ["The polar starting structure relaxes into one that isn't polar, and so has nothing to reverse.", "The remaining notes are on the crystal's structure and ground state.", "The crystal's relaxation began in space group Ima2 with 18 atoms in the primitive cell, and ended within 0.03 Å of the higher symmetry of space group Imma."]}}